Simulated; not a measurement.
{"material": "AgIn with Ni on 2 of 10 Ag sites", "family": "alloyed compounds of solder joints and wire bonds", "design": {"compound": "AgIn", "pad_additive": "Ni", "pad_percent": 20, "solder_additive": "none", "solder_percent": 20}, "formula": "Ag4NiIn5", "started_from": "a structure of the plain compound from a list of calculated crystals, which a learned potential may have relaxed", "space_group_of_that_start": "Pm-3m", "method": "r²SCAN, at 0 K, with the cell and atoms relaxed and without spin–orbit coupling", "check_against_measurements": {"summary": "For plain compounds the change of volume passed its check against diffraction, where differences between two missed by 1.6 percentage points (root mean square, 106 crystals), or 2.1 for those of Fe and Co (19). So did an additive's effect on it in alloys without Fe or Co, missing by 0.8 in 10 series. The heat was compared with calorimetry on 52 crystals, and on 11 additions, whose effects it missed by 3.7 kJ for each mole of atoms, against a bar of 2.5, and the energy above rivals is unchecked.", "properties": {"change of volume": {"bar": "missed, with an error in an additive's effect of 1.01 percentage points in alloys with Fe or Co, the only ones that missed, against a bar of 1 and 1.7 for predicting no change", "least_change_taken_as_resolved": "2.2 percentage points"}, "heat of reaction": {"bar": "missed, with an error in a change of 11 kJ for each mole of atoms, against a bar of 8 and 27 for predicting no change", "least_change_taken_as_resolved": "11.1 kJ/mol of atoms"}}}, "warnings": "The compound is in the lowest of the ordered structures that were tried, which isn't always the one that is known, and it may form only when hot or under pressure. Most measured compounds of Cu, Ni, Fe and Co give out more heat than is calculated, so a positive heat needn't mean that one doesn't form. The rivals are the elements and a list of binary compounds, calculated in the same way, with no solid solutions or ternary compounds. Phonons aren't tested.", "volume_change_on_forming_from_the_solid_elements_percent": -5.72, "heat_of_formation_kJ_per_mole_of_atoms": -0.37, "energy_above_its_rivals_kJ_per_mole_of_atoms": 8.91, "rivals_lowest_mixture_by_shares_of_the_atoms": {"Ag9In4": 0.495, "AgIn2": 0.171, "Ni3In7": 0.333}, "largest_move_of_an_atom_on_relaxing_angstrom": 0.82, "largest_strain_of_the_cells_shape_percent": 12.8, "passes_the_test_of_stability": false, "test_of_stability": "On relaxing, no atom moves by over 0.6 Å and the cell's shape strains by at most 12%. The crystal also lies at most 5 kJ for each mole of atoms above its rivals, or, if the compound without additives already lies above its own rivals, at most 5 kJ more than that.", "volume_cubic_angstrom_per_atom": 19.896, "density_g_per_cm3": 8.882, "structure_before_relaxing": {"cell_angstrom": [[7.611, 0.0, 0.0], [-3.0444, 6.9756, 0.0], [-1.5222, -0.6643, 7.4275]], "symbols": ["In", "Ag", "In", "Ag", "In", "Ag", "In", "Ag", "In", "Ag", "In", "Ag", "In", "Ni", "In", "Ni", "In", "Ag", "In", "Ag"], "fractional_positions": [[0.5, 0.1, 0.8], [0.75, 0.9, 0.95], [0.5, 0.3, 0.4], [0.75, 0.1, 0.55], [-0.0, 0.1, 0.3], [0.25, 0.9, 0.45], [0.5, 0.5, 0.0], [0.75, 0.3, 0.15], [-0.0, 0.3, 0.9], [0.25, 0.1, 0.05], [0.5, 0.7, 0.6], [0.75, 0.5, 0.75], [-0.0, 0.5, 0.5], [0.25, 0.3, 0.65], [0.5, 0.9, 0.2], [0.75, 0.7, 0.35], [0.0, 0.7, 0.1], [0.25, 0.5, 0.25], [0.0, 0.9, 0.7], [0.25, 0.7, 0.85]]}, "structure_after_relaxing": {"cell_angstrom": [[7.1832, 0.1001, 0.1602], [-2.7538, 6.8328, 0.4225], [-1.2375, -0.1392, 8.026]], "symbols": ["In", "Ag", "In", "Ag", "In", "Ag", "In", "Ag", "In", "Ag", "In", "Ag", "In", "Ni", "In", "Ni", "In", "Ag", "In", "Ag"], "fractional_positions": [[0.47582, 0.16394, 0.76021], [0.69701, 0.9001, 0.89385], [0.53973, 0.36062, 0.38701], [0.7112, 0.05521, 0.55159], [-0.03258, 0.07476, 0.30351], [0.2888, 0.94479, 0.44841], [0.5, 0.5, -0.0], [0.73786, 0.24389, 0.06575], [0.04906, 0.29247, 0.84305], [0.30299, 0.0999, 0.10615], [0.46027, 0.63938, 0.61299], [0.82611, 0.55681, 0.80924], [0.0, 0.5, 0.5], [0.20923, 0.27806, 0.55288], [0.52418, 0.83606, 0.23979], [0.79077, 0.72194, 0.44712], [-0.04906, 0.70753, 0.15695], [0.17389, 0.44319, 0.19076], [0.03258, 0.92524, 0.69649], [0.26214, 0.75611, 0.93425]]}, "additives_sites": "One ordered arrangement, the lowest that the learned potential PET-MAD found on relaxing candidates. It also gave the starting volume.", "unused_percentage": "Where the design's additive is \"none\", nothing is added, and the percentage beside it has no effect.", "run_times": ["search of arrangements with the learned potential PET-MAD (20 atoms): 47 s on 16 vCPUs (AMD EPYC).", "r²SCAN relaxation of the cell, 2 runs (20 atoms): 1,394 to 2,155 s each on 16 vCPUs (Intel Xeon).", "r²SCAN bands in the DFT code (20 atoms): 66 s on 16 vCPUs (AMD EPYC)."]}